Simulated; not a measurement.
{"formula": "SrMg4Sn3", "space_group": "P4/mmm", "property": "Bader charges", "method": {"name": "r²SCAN, with Bader's analysis of the density", "program": "our DFT code", "known_error": "In our tests on over 100 crystals, our DFT code's and VASP's mean charges of an element differed by 0.01 e in the median, and by about 0.3 e at most, in perchlorates, where our DFT code's match a calculation with all the electrons."}, "notes": ["Sites are numbered by element in the order of the structure's list, and are given only where an element's atoms differ by 0.05 e or more.", "A Bader charge is not an oxidation state: in a salt it's usually smaller, and in an alloy it also counts how the atoms share the space.", "Our own script averages the atoms' charges, and gives any maximum of the density on a bond between two like atoms of a non-metal or metalloid to those atoms.", "Electrons between the atoms, as in an electride, count as an atom's unless the density has a maximum there.", "The values leave out spin–orbit coupling."], "values": {"mean_charges_e": {"Sr": 1.43, "Mg": 1.49, "Sn": -2.46}, "charges_of_unlike_sites_e": {"Sn1": -2.98, "Sn2": -2.2}, "mean_basin_volumes_Å3": {"Sr": 22.4, "Mg": 8.2, "Sn": 54.3}}, "structure": {"cell": {"a": 4.8, "c": 9.458}, "sites": [["Sr", "1a", 0, 0, 0], ["Mg", "4i", 0, 0.5, 0.3208], ["Sn", "1b", 0, 0, 0.5], ["Sn", "2h", 0.5, 0.5, 0.1512]], "relaxed_in": "r²SCAN", "starting_structure": "a calculated one from the Open Quantum Materials Database"}, "ground_state": {"method": "r²SCAN", "program": "our DFT code", "energy_above_hull_meV_per_atom": 3, "magnetic_order": "none"}, "run_times": {"this_property": ["Our DFT code, r²SCAN single point with Bader charges (8 atoms, 432 k-points): 10 s on 4 vCPUs (AMD EPYC)."]}}